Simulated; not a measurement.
{"formula": "Ti2Rh2Cu2InAl", "space_group": "P-4m2", "property": "electric field gradients and quadrupole couplings", "method": {"name": "r²SCAN", "program": "dft", "known_error": "In our tests on 74 crystals, 83 quadrupole couplings of various elements lay typically 10% from the measured ones, and within 25% four times in five, though small ones can be far off."}, "notes": ["The gradients are for atoms at rest. Vzz is the tensor's principal value of largest size. A coupling is the size of eQVzz/h, for the isotope's tabulated quadrupole moment Q (Stone, IAEA, INDC(NDS)-0833, 2021). A site's number counts its element's sites in the structure's order.", "Spin–orbit coupling is left out, which can move the gradients at and beside In. In our tests it moved some heavy elements' by next to nothing, and Bi's in Bi₂Se₃ by over half."], "caution": "Some of these results are doubtful; see the notes after them.", "values": {"sites": {"Ti1": {"Vzz_1e21_V_per_m2": -0.3, "asymmetry": 0.0, "isotope": "49Ti", "quadrupole_coupling_size_MHz": 1.81, "highest_NQR_line_MHz": 0.389}, "Ti2": {"Vzz_1e21_V_per_m2": 1.8, "asymmetry": 0.0, "isotope": "49Ti", "quadrupole_coupling_size_MHz": 10.7, "highest_NQR_line_MHz": 2.3}, "Rh": {"Vzz_1e21_V_per_m2": -2.06, "asymmetry": 0.23}, "Cu": {"Vzz_1e21_V_per_m2": -0.52, "asymmetry": 0.82, "Vzz_axis": "at right angles to c", "isotope": "63Cu", "quadrupole_coupling_size_MHz": 2.75, "highest_NQR_line_MHz": 1.52}, "In": {"Vzz_1e21_V_per_m2": 1.01, "asymmetry": 0.0, "isotope": "115In", "quadrupole_coupling_size_MHz": 18.9, "highest_NQR_line_MHz": 3.16}, "Al": {"Vzz_1e21_V_per_m2": 0.43, "asymmetry": 0.0, "isotope": "27Al", "quadrupole_coupling_size_MHz": 1.53, "highest_NQR_line_MHz": 0.458}}}, "structure": {"cell": {"a": 4.292, "c": 6.331}, "sites": [["Ti", "1a", 0, 0, 0], ["Ti", "1c", 0.5, 0.5, 0.5], ["Rh", "2g", 0, 0.5, 0.2709], ["Cu", "2g", 0, 0.5, 0.7327], ["In", "1b", 0.5, 0.5, 0], ["Al", "1d", 0, 0, 0.5]], "relaxed_in": "r²SCAN", "starting_structure": "a calculated one from the Open Quantum Materials Database"}, "ground_state": {"method": "r²SCAN", "program": "dft", "energy_above_hull_meV_per_atom": 66, "magnetic_order": "none"}, "notes_on_the_results": {"notes": ["By Löwdin's projections, Cu's d orbitals hold 9.70 electrons, and dxy + dx²−y² − (dxz + dyz)/2 − dz² is 0.00, with z along the axis of Vzz. These counts move charge from anions to cations, so they compare only between sites with like neighbours, and to about 0.03 electron. A positive imbalance makes Vzz more positive, but uneven p orbitals, which aren't counted, often outweigh it.", "At Ti1, Ti2, Rh, In and Al, a coarser mesh of k-points may change the gradient by up to a quarter, or by 0.04 × 10²¹ V/m² where it is small.", "Where the asymmetry is near 1, Vzz's sign and axis say little."]}, "run_times": {"this_property": ["r²SCAN single point with electric field gradients (8 atoms, 3,388 k-points): 28 s on 16 vCPUs (AMD EPYC).", "r²SCAN single point with electric field gradients (8 atoms, 1,620 k-points): 40 s on 4 vCPUs (AMD EPYC).", "r²SCAN single point (8 atoms, 720 k-points): 30 s on 4 vCPUs (AMD EPYC).", "Together these used 12 vCPU-minutes."]}}